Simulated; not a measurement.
{"defect": "C in place of Si", "passivant": "H", "place": "3.8 Å into the Si from interface 1, Si(001) under Si₃N₄", "stack": "Si₃N₄ on Si(001)", "series": ["H beside an impurity on one Si site of Si (at Si97) in a stack of Si₃N₄ on Si(001), by the impurity"], "model": "The clean cell has 253 atoms and is 11.5 × 11.5 Å in the plane. It repeats 19 Å of Si and 10 Å of amorphous Si₃N₄, with no vacuum. In the plane the Si has r²SCAN's lattice constant (a = 5.444 Å). The film is one small network of about 2.9 g/cm³, which stands in for the glass. 12% of its atoms are H, which its band edges and permittivity leave out. The channel's atoms with one, two and three bonds to N number 1, 6 and 2 at interface 1, and 2, 5 and 3 at interface 2. The cell has one twofold N atom and one fourfold N atom. The cell is one of 48 networks that were annealed by switching bonds under a model of springs, with 18 H atoms on chosen sorts of site. The learned potential PET-MAD relaxed the lowest, and r²SCAN chose among eight for a low energy, a clean gap, a small field in the channel and a usual density. The cell was aged until 47 anneals and pushes with PET-MAD proposed nothing that r²SCAN put 0.01 eV lower. r²SCAN then relaxed its atoms and its period. A real interface has many local structures, and this is only one.", "method": "Plane-wave PAW DFT in our DFT code, with waves that fade out about a cutoff of 510 eV and end at 561, the one k-point (¼, ¼, ¼) and 0.01 eV of Gaussian smearing. The meta-GGA r²SCAN and the screened hybrid HSE06 each relaxed all the atoms, at a fixed lattice. The learned potential PET-MAD, which knows no charge, relaxed 44 starts of the bare defect and 78 with the passivant, and proposed their forms. Rough neutral single points, and then the relaxed states' orbitals, suggested which charges could be stable with the Fermi level between about -0.2 and 1.4 eV on HSE06's scale below. No charge past ±4 was tried, nor past ±2 in a cell that differs from the clean one only by an O atom or an added H. r²SCAN relaxed the likeliest forms, and any that were built by rule, with the charge 0, −1 or −2 when bare and +1, 0, −1, −2 or −3 with the passivant. In each charge that the bare defect or the passivated one held, it also relaxed any new form among the lowest two that another learned potential found from those forms and 32 or more distortions. For the bare and the passivated defect that search had two rounds, whose starts and forms are counted together, repeats included. The second had more and other distortions, and handed up to twice as many forms to r²SCAN. HSE06 relaxed the lowest of them, and further starts. Each charge's lowest state was then solved again with a free spin and a search for lower electronic states. A charge counts only if it stays at the defect, and its periodic images are removed by this study's own solution of Komsa and Pasquarello's model for layered dielectrics. The single points are only of the charges that HSE06 holds. So small a cell can't show a shallow level. A layer's band edges are calculated apart, in the same functional on a k-mesh, and lined up by the potential at its inner atoms. They are the bulk material's, and lack a thin layer's confinement, though a monolayer's are those of the lone sheet. A crystal's have r²SCAN's shift from spin–orbit coupling, which nothing else has, and a glass's lie in the tails of its bands. No energy has vibrations or temperature.", "known_errors": "Against 10 measured activation energies of H₂'s reaction with dangling bonds and of the H's loss, with zero-point terms, HSE06 was 0.35 eV off on average (16% of their size). That missed our marks, but beat predicting no change between like cases. The others' mean misses were: HISS 0.36 eV (17%), r²SCAN 0.39 eV (18%). At the Si and Ge of a channel, its barriers counted from H₂ in the gas were on average 0.33 eV too low (21%), and its energies to free an H atom 0.48 eV too high (18%). Some of the measured barriers count from H₂ dissolved in the oxide, which could move that first error by 0.1 eV (6%) either way. Those are all in Si, SiGe, SiC or SiO₂, and no other material's, passivant's or step's energy was checked. r²SCAN's anharmonic X–H stretches were on average 2.6% from 12 measured ones, some of them on free surfaces. That failed our check, as it did no better between like cases than predicting no change. Against 10 measured levels of dangling bonds at Si and SiC under SiO₂, HSE06 was 0.58 eV off on average (28% of the gap). That failed our check, as it did no better between like cases than predicting no change. On Si its +1/0 levels were on average 0.31 eV too low (28%), and its 0/−1 levels 0.13 eV too high (12%). On SiC those of a C adatom over a second-layer C, which may not be the measured centre, were 2.01 eV too high (62%). Against 46 measured levels of main-group defects in bulk crystals, placed in the middle of such stacks' channels, HSE06 gave a value for 43, and was 0.13 eV off on average (7% of the gap). That missed our marks, but beat predicting no change between like cases. Against 24 measured levels of transition metals placed likewise, HSE06 was 0.18 eV off on average (13% of the gap). That passed our check. Against 9 measured levels in insulators, which are less surely assigned, HSE06 gave a value for 7, and was 0.54 eV off on average (8% of the insulator's calculated gap), mostly too low. That missed our marks, but beat predicting no change between like cases. Against 36 measured valence offsets at insulators, HSE06 was 0.73 eV off on average (36% of their size), mostly too low. That missed our marks, but beat predicting no change between like cases. HSE06's isotropic hyperfine couplings were a median of 22% from 9 measured ones. That missed our marks, but beat predicting no change between like cases. This stack's HSE06 barrier for holes from Si into amorphous Si₃N₄, as a mean over its interfaces, is 0.43 eV (23%) under the median of 5 laboratories' measurements. This stack's HSE06 barrier for electrons from the valence edge of Si into amorphous Si₃N₄, as a mean over its interfaces, is 0.20 eV (6%) under one laboratory's measurement. At the nitride's K centre (a dangling bond on Si with three N behind it), HSE06 had the neutral's spin on that Si, as measured, at 6 of 6 sites, and the measured negative U at 2 of 6 sites (with no value at 1). The mean of its two levels was 1.22 eV too low (27% of the gap). This is no independent check. A 4×4 k-mesh moved r²SCAN's formation energies of seven defects by up to 0.03 eV (about 1%) in a stack on Si that is 12 Å wide, and a Si vacancy's by 0.18 eV (about 5%) in one of 11 Å. The search for forms had one round unless the method says two, and it can miss a lower one, above all in a glass. After one round, a harder search put some charge over 0.1 eV lower in r²SCAN in 18 of 70 random defects, by 0.55 eV on average (19% of those formation energies) and up to 1.3. After two, a third round did so in 8 of 50 others, by 0.47 eV on average (23% of those formation energies) and up to 1.0. A state with fewer than two unpaired electrons had our DFT code's light search for lower electronic states, and its standard one lowered none of 180 such states. In 139 defects, VASP's r²SCAN levels on the same structures differed by 0.02 eV on average (0.8% of the first layer's HSE06 gap). In 73 cases drawn at random, a wider search from another seed found a passivated form over 0.1 eV lower in r²SCAN for 21, by up to 3.44 eV (74% of its binding energy). In 69 cases, VASP's r²SCAN binding energy on the same structures differed by 0.03 eV on average (0.5%).", "notes": ["The lone interstitial: In HSE06's charge +1 it brings the new bonds Si55–H254 and Si65–H254. In HSE06's charge −1 it brings the new bond Si55–H254.", "Bare: Other charges were tried only in r²SCAN, which gave none that HSE06 took up. This cell can't show a shallow level.", "With the passivant: At a level outside the gap of Si, one of the two charges would in time give its carrier to those bands. It stays at the defect here, since this thin cell's gap is wider or its own atoms hold it."], "conventions": "Edges, levels and orbitals count from each functional's own valence edge of Si, where that layer comes nearest to the bare defect, though a lone interstitial inside that layer counts from the edge at its own place. A built-in field makes that edge vary with depth, which moves any energy that changes the charge. A binding energy is what it takes to remove the passivant, and a reaction energy is negative where passivation gives energy off. An energy at an edge or at mid-gap has the Fermi level there in Si, and each defect in its lowest held charge. Atoms keep their numbers in the clean stack, added ones follow those, and z runs across the layers. Each near atom is at its periodic image nearest the defect, so a bond may cross the cell's edge. An IAO charge is an atom's charge in our DFT code's intrinsic atomic orbitals.", "band_edges_eV": {"HSE06": {"Si": {"valence": 0.0, "conduction": 1.13}, "amorphous Si₃N₄": {"valence": -1.53, "conduction": 2.91}}, "HISS": {"Si": {"valence": 0.0, "conduction": 1.41}, "amorphous Si₃N₄": {"valence": -1.82, "conduction": 3.46}}, "TASK": {"Si": {"valence": 0.0, "conduction": 1.0}, "amorphous Si₃N₄": {"valence": -1.42, "conduction": 3.09}}, "r²SCAN": {"Si": {"valence": 0.0, "conduction": 0.76}, "amorphous Si₃N₄": {"valence": -1.19, "conduction": 2.36}}, "G₀W₀ from HSE06, in the bulk crystal, on HSE06's scale, with no like correction to the defect's levels": {"known_error": "G₀W₀'s edges aren't shown to be better than the hybrids'. It has no vertex terms or vibrations, its gap of Si is 1.41 eV, or 26% over the 1.12 measured at room temperature, and a start from r²SCAN made seven crystals' gaps 6 to 15% narrower.", "Si": {"valence": -0.55, "conduction": 0.86}}}, "binding_energy_eV": {"against a free H atom": {"with both in charge 0": {"HSE06": 2.12, "HISS": 2.2, "r²SCAN": 2.19}, "at the valence edge": {"HSE06": 3.37, "HISS": 3.67, "r²SCAN": 3.12}, "at mid-gap": {"HSE06": 2.8, "HISS": 2.97, "r²SCAN": 2.74}, "at the conduction edge": {"HSE06": 2.24, "HISS": 2.26, "r²SCAN": 2.36}}, "against interstitial H, as found at one place 8.5 Å into the Si": {"at the valence edge, where HSE06 gives that the charge +1": {"HSE06": 1.84, "r²SCAN": 1.74}, "at mid-gap, where HSE06 gives that the charge +1": {"HSE06": 1.84, "r²SCAN": 1.74}, "at the conduction edge, where HSE06 gives that the charge −1": {"HSE06": 1.31, "r²SCAN": 1.46}}}, "reaction_energy_at_mid-gap_eV": {"exchanging atoms with H₂ molecules": {"HSE06": -0.54, "HISS": -0.7, "r²SCAN": -0.41}}, "effect on the gap of Si": {"bare, it is neutral across the gap; with the passivant, it has the charge +1 across the gap, as a fixed charge or an ionised donor": ["HSE06", "HISS", "r²SCAN"], "bare, it is neutral across the gap; with the passivant, it has a deep level in the gap": ["TASK"]}, "lowest_held_charges_as_the_Fermi_level_rises_through_that_gap": {"bare": {"HSE06": ["0"], "HISS": ["0"], "TASK": ["0"], "r²SCAN": ["0"]}, "passivated": {"HSE06": ["+1"], "HISS": ["+1"], "TASK": ["+1", "−1"], "r²SCAN": ["+1"]}}, "charge_transition_levels_eV": {"bare": "No deep level was found.", "passivated": {"+1/0, which are never the lowest together in HSE06": {"HSE06": 1.24, "HISS": 1.47, "TASK": 1.14, "r²SCAN": 0.93}, "+1/−1": {"HSE06": 1.23, "HISS": 1.46, "TASK": 1.0, "r²SCAN": 0.92}, "0/−1, which are never the lowest together in HSE06": {"HSE06": 1.21, "HISS": 1.45, "TASK": 0.86, "r²SCAN": 0.91}}}, "agreement_of_the_functionals": {"spread_of_the_binding_energy_at_mid-gap": "0.23 eV, or 8% of HSE06's binding energy", "all_give_the_reaction_with_the_elements_one_sign": true}, "bare_at_mid-gap_in_HSE06": [{"charge": "0", "net_spin_moment_mu_B": 0, "atoms": [{"atom": "C254", "bonds_angstrom": {"Si104": 1.98, "Si85": 2.02, "Si87": 2.03, "Si105": 2.06}, "bond_angles_degrees": [97.8, 104.5, 109.9, 111.2, 116.4, 116.9], "iao_charge": -0.81}], "new_bonds_angstrom": {"Si85–C254": 2.02, "Si87–C254": 2.03, "Si104–C254": 1.98, "Si105–C254": 2.06}, "largest_move_of_a_host_atom_angstrom": {"within 5 Å": 0.37, "beyond": 0.22}, "included_correction_for_periodic_images_eV": 0.0}], "passivated_in_HSE06": [{"charge": "+1", "net_spin_moment_mu_B": 0, "atoms": [{"atom": "C254", "bonds_angstrom": {"H255": 1.103, "Si104": 1.966, "Si85": 1.981, "Si87": 1.983}, "bond_angles_degrees": [102.9, 103.2, 107.6, 112.1, 113.8, 115.8], "iao_charge": -0.81}, {"atom": "H255", "bonds_angstrom": {"C254": 1.103}, "iao_charge": 0.17}], "new_bonds_angstrom": {"Si85–C254": 1.98, "Si87–C254": 1.98, "Si104–C254": 1.97, "Si105–N245": 1.95, "C254–H255": 1.1}, "largest_move_of_a_host_atom_angstrom": {"within 5 Å": 1.01, "beyond": 0.29}, "included_correction_for_periodic_images_eV": 0.01, "near_atoms_angstrom": {"H255": [0.0, 0.46, 0.26], "C254": [0.0, -0.52, -0.25], "Si87": [1.63, -0.44, -1.37], "Si85": [-1.66, -0.44, -1.34], "Si104": [-0.03, -1.92, 1.13], "Si105": [-0.05, 1.9, 2.67], "Si73": [-1.85, 1.57, -2.58], "Si78": [1.82, 1.57, -2.62], "Si95": [-0.02, 3.58, 0.47], "Si114": [2.16, 0.81, 2.93], "Si99": [3.74, -0.43, -0.26], "Si93": [-3.76, -0.43, -0.19], "Si109": [-2.27, 0.9, 3.0], "Si113": [1.97, -2.18, 2.53], "Si94": [0.02, -3.89, -0.23], "Si86": [1.82, 3.44, -1.13], "Si76": [-1.9, -2.26, -2.81], "Si83": [-1.87, 3.46, -1.1], "Si77": [1.9, -2.25, -2.85]}}, {"charge": "0", "net_spin_moment_mu_B": 1, "atoms": [{"atom": "C254", "bonds_angstrom": {"H255": 1.102, "Si104": 1.972, "Si85": 1.981, "Si87": 1.983}, "bond_angles_degrees": [102.6, 102.8, 107.7, 112.2, 114.0, 115.9], "iao_charge": -0.81}, {"atom": "H255", "bonds_angstrom": {"C254": 1.102}, "iao_charge": 0.17}, {"atom": "Si95", "bonds_angstrom": {"Si83": 2.384, "Si86": 2.391, "Si102": 2.419}, "bond_angles_degrees": [101.4, 102.7, 105.1], "iao_charge": -0.11, "iao_charge_in_the_clean_stack": 0.01}, {"atom": "Si105", "bonds_angstrom": {"N245": 1.986, "Si109": 2.429, "Si114": 2.445}, "bond_angles_degrees": [92.8, 93.4, 125.9], "iao_charge": 0.1, "iao_charge_in_the_clean_stack": -0.03}], "new_bonds_angstrom": {"Si85–C254": 1.98, "Si87–C254": 1.98, "Si104–C254": 1.97, "Si105–N245": 1.99, "C254–H255": 1.1}, "broken_bonds_angstrom": {"Si95–Si105": 2.93}, "largest_move_of_a_host_atom_angstrom": {"within 5 Å": 1.05, "beyond": 0.23}, "hirshfeld_spins": {"Si105": 0.23, "Si95": 0.22, "Si83": 0.05, "Si86": 0.05}, "hyperfine_couplings_MHz": [{"atom": "Si105", "isotope": "Si-29", "isotropic": -672.1, "principal_values": [-715.0, -655.8, -645.4]}, {"atom": "Si95", "isotope": "Si-29", "isotropic": -510.6, "principal_values": [-548.8, -492.0, -491.0]}, {"atom": "C254", "isotope": "C-13", "isotropic": 35.5, "principal_values": [35.1, 35.3, 36.0]}, {"atom": "Si86", "isotope": "Si-29", "isotropic": -24.9, "principal_values": [-32.0, -22.4, -20.2]}], "localised_orbitals": [{"eV": 1.02, "spin": "up", "filling": 1.0, "share_on_the_near_atoms": 0.66, "largest_shares": {"Si105": 0.21, "Si95": 0.2, "Si83": 0.05, "Si86": 0.05}}], "included_correction_for_periodic_images_eV": -0.02}, {"charge": "−1", "net_spin_moment_mu_B": 0, "atoms": [{"atom": "C254", "bonds_angstrom": {"H255": 1.121, "Si104": 1.926, "Si105": 1.946, "Si85": 1.958}, "bond_angles_degrees": [98.4, 100.8, 102.5, 107.7, 114.5, 127.8], "iao_charge": -0.88}, {"atom": "H255", "bonds_angstrom": {"C254": 1.121}, "iao_charge": 0.17}], "new_bonds_angstrom": {"Si85–C254": 1.96, "Si104–C254": 1.93, "Si105–C254": 1.95, "C254–H255": 1.12}, "largest_move_of_a_host_atom_angstrom": {"within 5 Å": 0.4, "beyond": 0.17}, "localised_orbitals": [{"eV": 0.82, "spin": "both", "filling": 1.0, "share_on_the_near_atoms": 0.69, "largest_shares": {"Si87": 0.29, "H255": 0.11, "C254": 0.06, "Si77": 0.05}}], "included_correction_for_periodic_images_eV": 0.06}], "hydrogen's_vibrations_in_r²SCAN": {"charge": "+1", "stretches_with_only_that_bond's_atoms_moving_per_cm": [{"bond": "C254–H255", "length_angstrom": 1.104, "with_H": {"harmonic": 2926, "anharmonic_fundamental": 2782}, "with_D": {"harmonic": 2148, "anharmonic_fundamental": 2070}}], "harmonic_modes_of_its_H_with_all_other_atoms_held_per_cm": [909, 930, 2821], "their_zero_point_energy_eV": {"H": 0.289, "D": 0.204}}, "higher_forms_with_the_passivant": {"charge +1": {"r²SCAN": [{"eV_higher": 1.03, "net_spin_moment_mu_B": 0, "new_bonds_angstrom": {"Si85–C254": 1.99, "Si104–C254": 1.96, "Si105–C254": 2.01, "C254–H255": 1.11}}, {"eV_higher": 1.78, "net_spin_moment_mu_B": 0, "new_bonds_angstrom": {"Si85–C254": 2.03, "Si86–H255": 1.63, "Si87–C254": 2.05, "Si95–H255": 1.59, "Si104–C254": 2.0, "Si105–C254": 2.07}, "broken_bonds_angstrom": {"Si86–Si95": 3.19}}]}, "charge 0": {"HSE06": [{"eV_higher": 0.05, "net_spin_moment_mu_B": 1, "new_bonds_angstrom": {"Si85–C254": 1.96, "Si87–C254": 1.97, "Si104–C254": 1.96, "C254–H255": 1.11}}, {"eV_higher": 0.16, "net_spin_moment_mu_B": 1, "new_bonds_angstrom": {"Si85–C254": 1.97, "Si104–C254": 1.94, "Si105–C254": 1.98, "C254–H255": 1.11}}], "r²SCAN": [{"eV_higher": 0.12, "net_spin_moment_mu_B": 1, "new_bonds_angstrom": {"Si85–C254": 1.98, "Si104–C254": 1.95, "Si105–C254": 1.98, "C254–H255": 1.12}}, {"eV_higher": 0.55, "net_spin_moment_mu_B": 1, "new_bonds_angstrom": {"Si85–C254": 1.92, "Si87–C254": 1.92, "Si104–C254": 1.92, "Si105–H255": 1.53}}, {"eV_higher": 1.09, "net_spin_moment_mu_B": 1, "new_bonds_angstrom": {"Si85–C254": 2.0, "Si87–C254": 2.03, "Si104–C254": 1.98, "Si105–C254": 2.0, "Si105–H255": 1.52}, "broken_bonds_angstrom": {"Si105–Si109": 3.44}}, {"eV_higher": 1.18, "net_spin_moment_mu_B": 1, "new_bonds_angstrom": {"Si85–C254": 2.02, "Si87–C254": 2.0, "Si104–C254": 1.98, "Si105–C254": 2.02, "Si105–H255": 1.52}, "broken_bonds_angstrom": {"Si105–Si114": 3.28}}, {"eV_higher": 1.36, "net_spin_moment_mu_B": 1, "new_bonds_angstrom": {"Si85–C254": 2.02, "Si86–H255": 1.56, "Si87–C254": 2.05, "Si95–H255": 1.81, "Si104–C254": 1.99, "Si105–C254": 2.08}, "broken_bonds_angstrom": {"Si86–Si95": 3.37}}]}, "charge −1": {"r²SCAN": [{"eV_higher": 0.1, "net_spin_moment_mu_B": 0, "new_bonds_angstrom": {"Si85–C254": 1.95, "Si87–C254": 1.95, "Si104–C254": 1.96, "C254–H255": 1.11}}, {"eV_higher": 0.34, "net_spin_moment_mu_B": 0, "new_bonds_angstrom": {"Si85–C254": 1.86, "Si87–C254": 1.85, "Si104–C254": 1.88, "Si105–H255": 1.49}}, {"eV_higher": 0.48, "net_spin_moment_mu_B": 0, "new_bonds_angstrom": {"Si85–C254": 2.01, "Si87–C254": 1.99, "Si104–C254": 1.96, "Si105–C254": 2.05, "Si105–H255": 1.58}, "broken_bonds_angstrom": {"Si105–Si114": 2.81}}, {"eV_higher": 0.54, "net_spin_moment_mu_B": 0, "new_bonds_angstrom": {"Si85–C254": 1.98, "Si87–C254": 2.02, "Si104–C254": 1.96, "Si105–C254": 2.04, "Si105–H255": 1.58}, "broken_bonds_angstrom": {"Si105–Si109": 2.92}}, {"eV_higher": 1.34, "net_spin_moment_mu_B": 0, "new_bonds_angstrom": {"Si83–H255": 1.49, "Si85–C254": 2.03, "Si87–C254": 2.03, "Si104–C254": 1.98, "Si105–C254": 2.09}, "broken_bonds_angstrom": {"Si83–Si95": 3.79}}]}}, "charges_tried_and_not_held_with_the_passivant": {"r²SCAN": {"−2": "an electron lay in the stack's own empty states, wholly or in part", "−3": "an electron lay in the stack's own empty states, wholly or in part"}}, "run_times": ["r²SCAN relaxation in our DFT code, 24 runs (253 to 254 atoms): 48 to 325 s each on 16 vCPUs (AMD EPYC, Intel Xeon).", "search of the defect's forms with the learned potential PET-MAD, 6 runs (253 to 254 atoms): 268 to 632 s each on 16 vCPUs (AMD EPYC, Intel Xeon).", "r²SCAN single point with a search for lower states in our DFT code, 4 runs (253 to 254 atoms): 81 to 164 s each on 16 vCPUs (AMD EPYC).", "r²SCAN rough single points on the proposed forms in our DFT code, 12 runs (253 to 254 atoms): 26 to 194 s each on 16 vCPUs (AMD EPYC, AMD EPYC 9755, Intel Xeon).", "r²SCAN relaxation in our DFT code, 46 runs (253 to 254 atoms): 10 to 30 s each on one H100.", "relaxations with a learned potential, and not DFT, 14 runs (253 to 254 atoms): 3 to 13 s each on one shared H100.", "r²SCAN single point with a search for lower states in our DFT code, 5 runs (253 to 254 atoms): 10 to 15 s each on one H100.", "HSE06 relaxation in our DFT code (253 atoms): 280 s on 16 vCPUs (AMD EPYC).", "HSE06 single point with a search for lower states in our DFT code (253 atoms): 389 s on 32 vCPUs (AMD EPYC).", "HSE06 relaxation in our DFT code, 9 runs (253 to 254 atoms): 14 to 29 s each on one H100.", "HSE06 single point with a search for lower states in our DFT code, 5 runs (253 to 254 atoms): 31 to 37 s each on one H100.", "HISS single point with a search for lower states in our DFT code, 4 runs (253 to 254 atoms): 44 to 50 s each on one H100.", "HISS single point with a search for lower states in our DFT code (253 atoms): 376 s on 32 vCPUs (AMD EPYC).", "TASK single point with a search for lower states in our DFT code, 4 runs (253 to 254 atoms): 11 to 14 s each on one H100.", "TASK single point with a search for lower states in our DFT code (253 atoms): 80 s on 16 vCPUs (AMD EPYC).", "r²SCAN displacements of hydrogen in our DFT code (254 atoms): 500 s on 16 vCPUs (AMD EPYC 9755).", "HSE06 relaxation in our DFT code (254 atoms): 26 s on one H200.", "HSE06 single point with a search for lower states in our DFT code, 2 runs (254 atoms): 33 s each on one H200."]}